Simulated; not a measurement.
{"formula": "LaGa2AlS6", "space_group": "C2/c", "property": "electric field gradients and quadrupole couplings", "method": {"name": "r²SCAN", "program": "dft", "known_error": "In our tests on 74 crystals, 83 quadrupole couplings of various elements lay typically 10% from the measured ones, and within 25% four times in five, though small ones can be far off."}, "notes": ["The gradients are for atoms at rest. Vzz is the tensor's principal value of largest size. A coupling is the size of eQVzz/h, for the isotope's tabulated quadrupole moment Q (Stone, IAEA, INDC(NDS)-0833, 2021). A site's number counts its element's sites in the structure's order.", "The remaining notes are on the crystal's structure and ground state.", "The gap in r²SCAN is typically 20 to 30% too narrow, by our tests."], "structure": {"cell": {"a": 12.976, "b": 10.969, "c": 7.282, "beta": 114.81}, "sites": [["La", "4e", 0, 0.1698, 0.25], ["Ga", "8f", 0.1912, 0.4409, 0.1844], ["Al", "4e", 0, 0.814, 0.25], ["S", "8f", 0.1116, 0.0611, 0.6597], ["S", "8f", 0.1291, 0.2556, 0.0415], ["S", "8f", 0.1447, 0.4073, 0.4532]], "relaxed_in": "r²SCAN", "starting_structure": "a calculated one from the Alexandria database"}, "values": {"sites": {"La": {"Vzz_1e21_V_per_m2": -15.1, "asymmetry": 0.55, "isotope": "139La", "quadrupole_coupling_size_MHz": 75.2, "highest_NQR_line_MHz": 15.6}, "Ga": {"Vzz_1e21_V_per_m2": -5.03, "asymmetry": 0.51, "isotope": "69Ga", "quadrupole_coupling_size_MHz": 20.8, "highest_NQR_line_MHz": 10.8}, "Al": {"Vzz_1e21_V_per_m2": -1.95, "asymmetry": 0.51, "Vzz_axis": "at 22° to its shortest bond (to S)", "isotope": "27Al", "quadrupole_coupling_size_MHz": 6.91, "highest_NQR_line_MHz": 1.98}, "S1": {"Vzz_1e21_V_per_m2": 8.04, "asymmetry": 0.14, "isotope": "33S", "quadrupole_coupling_size_MHz": 13.5, "highest_NQR_line_MHz": 6.76}, "S2": {"Vzz_1e21_V_per_m2": 9.18, "asymmetry": 0.62, "isotope": "33S", "quadrupole_coupling_size_MHz": 15.4, "highest_NQR_line_MHz": 8.18}, "S3": {"Vzz_1e21_V_per_m2": -14.2, "asymmetry": 0.69, "isotope": "33S", "quadrupole_coupling_size_MHz": 23.8, "highest_NQR_line_MHz": 12.8}}}, "ground_state": {"method": "r²SCAN", "program": "dft", "energy_above_hull_meV_per_atom": 93, "magnetic_order": "none"}, "notes_on_the_results": {"notes": ["By Löwdin's projections, Al's p orbital along the axis of Vzz holds 0.58 electrons, and the two across it 0.52 each on average. These counts move charge from anions to cations, so they compare only between sites with like neighbours, and to about 0.03 electron. In our tests an imbalance of under 0.2 electron followed the gradient poorly."]}, "run_times": {"this_property": ["r²SCAN single point with electric field gradients (20 atoms, 80 k-points): 8 s on 16 vCPUs (AMD EPYC).", "r²SCAN single point (20 atoms, 80 k-points): 13 s on 16 vCPUs (AMD EPYC).", "Together these used 5.6 vCPU-minutes."]}}